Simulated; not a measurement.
{"formula": "C32H28CuN4O8", "space_group": "P-1", "property": "orbital make-up of the electronic states", "method": {"name": "r²SCAN+rVV10, with Löwdin's projections of the states", "program": "our DFT code", "known_error": "In our tests on 61 crystals, our DFT code and VASP agreed within 0.05 eV on a centre and 1 point on a share nine times in ten, but another choice of orbitals often changes a share by 10 to 60% of itself, and typically moves a centre by 0.1 eV, or by 0.3 for an early metal's d and 0.7 for a metal's p."}, "notes": ["Our DFT code projects the states on free atoms' orbitals, made orthogonal by Löwdin's method, and our own script averages over energy, so counts and shares are approximate.", "A shell's centre is the mean energy of the middle 80% of its filled states, over all its element's atoms, and its marks are the means around their 10% and 90% points. Its count includes its share of the bonds, so a formally empty shell has one too.", "Energies are from the valence-band top, and states are counted down to −12 eV. A shell may have gaps between its marks, so its centre is a mean and needn't be a level. Weight in a distant band can pull a mark far out, and the centre too.", "The shares of the highest filled and the lowest empty state are means over any states that are degenerate with them. Those within 0.3 eV can differ, since a flatter band nearby can outweigh that state.", "The rest of the states lies in shells that aren't named, such as most elements' outer s, or in no orbital, as between the atoms. Most metals' empty p shells aren't projected on, so their neighbours' counts and shares take in part of that weight.", "The remaining notes are on the crystal's structure and ground state.", "Without a U, the gap in r²SCAN+rVV10 of a compound with moments on an open d shell can be several times too narrow.", "r²SCAN+rVV10 can choose the wrong magnetic order, or give one to a crystal that really has none."], "caution": "Some of these results are doubtful; see the notes after them.", "values": {"filled_shells": {"N 2p": {"electrons_per_atom": 3.7, "centre_eV": -4.42, "lower_mark_eV": -8.8, "upper_mark_eV": -0.8}, "H 1s": {"electrons_per_atom": 0.7, "centre_eV": -5.94, "lower_mark_eV": -10.3, "upper_mark_eV": -3.3}, "Cu 3d": {"electrons_per_atom": 9.3, "centre_eV": -2.05, "lower_mark_eV": -4.3, "upper_mark_eV": -0.6}, "C 2p": {"electrons_per_atom": 2.6, "centre_eV": -5.43, "lower_mark_eV": -9.5, "upper_mark_eV": -1.7}, "O 2p": {"electrons_per_atom": 4.4, "centre_eV": -4.66, "lower_mark_eV": -8.6, "upper_mark_eV": -1.9}}, "shares_within_0.3_eV_of_the_valence_band_top_percent": {"C 2p": 62, "N 2p": 20, "Cu 3d": 8, "O 2p": 5, "the rest": 5}, "shares_within_0.3_eV_of_the_conduction_band_bottom_percent": {"C 2p": 69, "N 2p": 12, "Cu 3d": 10, "O 2p": 4, "the rest": 4}, "shares_of_the_highest_filled_state_percent": {"N 2p": 40, "Cu 3d": 34, "C 2p": 9, "H 1s": 1, "the rest": 17}, "shares_of_the_lowest_empty_state_percent": {"C 2p": 82, "N 2p": 10, "O 2p": 6, "Cu 3d": 1, "the rest": 2}, "other_spins_edge_below_the_valence_band_top_eV": 0.1, "other_spins_edge_above_the_conduction_band_bottom_eV": 0.02, "top_and_bottom_have_opposite_spins": false}, "structure": {"cell": {"a": 6.333, "b": 8.375, "c": 12.777, "alpha": 86.66, "beta": 89.1, "gamma": 84.16}, "sites": [["N", "2i", 0.1557, 0.9052, 0.1301], ["N", "2i", 0.2413, 0.9076, 0.912], ["H", "2i", -0.0231, 0.4593, 0.877], ["H", "2i", 0.0699, 0.3838, 0.2957], ["H", "2i", 0.0747, 0.427, 0.689], ["H", "2i", 0.1012, 0.6397, 0.876], ["H", "2i", 0.1239, 0.1891, 0.4317], ["H", "2i", 0.208, 0.4564, 0.4941], ["H", "2i", 0.2077, 0.6052, 0.6862], ["H", "2i", 0.2226, 0.8277, 0.3876], ["H", "2i", 0.2902, 0.2935, 0.1389], ["H", "2i", 0.383, 0.1047, 0.468], ["H", "2i", 0.395, 0.3902, 0.3979], ["H", "2i", 0.4637, 0.3669, 0.5315], ["H", "2i", 0.4488, 0.2892, 0.7292], ["H", "2i", 0.497, 0.1686, 0.3105], ["Cu", "1a", 0, 0, 0], ["C", "2i", 0.0837, 0.9138, 0.2312], ["C", "2i", 0.0794, 0.5435, 0.7227], ["C", "2i", 0.1093, 0.007, 0.7381], ["C", "2i", 0.1012, 0.5248, 0.8402], ["C", "2i", 0.171, 0.0185, 0.6247], ["C", "2i", 0.2385, 0.8344, 0.3032], ["C", "2i", 0.2565, 0.1988, 0.4836], ["C", "2i", 0.257, 0.9211, 0.8049], ["C", "2i", 0.3061, 0.3098, 0.9337], ["C", "2i", 0.3345, 0.3629, 0.4767], ["C", "2i", 0.3503, 0.8177, 0.136], ["C", "2i", 0.4048, 0.7758, 0.2441], ["C", "2i", 0.4255, 0.8207, 0.9453], ["C", "2i", 0.4426, 0.2242, 0.1433], ["C", "2i", 0.4534, 0.8391, 0.77], ["C", "2i", 0.4788, 0.778, 0.0496], ["O", "2i", 0.1479, 0.2712, 0.9797], ["O", "2i", 0.1822, 0.1712, 0.5907], ["O", "2i", 0.2138, 0.9048, 0.5707], ["O", "2i", 0.3058, 0.4359, 0.865]], "relaxed_in": "r²SCAN+rVV10", "starting_structure": "a measured one from the Crystallography Open Database"}, "ground_state": {"method": "r²SCAN+rVV10", "program": "our DFT code", "energy_above_hull_meV_per_atom": 224, "magnetic_order": "ferromagnetic", "kind_of_order_is_decided_in_this_method": false}, "notes_on_the_results": {"notes": ["What a shell has below the lowest energy that is counted, as in the 2s bands of N, O and F, is left out, so its count can be short. That limit may run through a band here, so the marks and centres of H 1s may depend on it.", "The remaining notes are on the crystal's structure and ground state.", "Its volume ends 5% smaller than in the measured structure from which it began. The calculation leaves out thermal and zero-point expansion.", "The magnetic order is undecided, since the lowest states are too close to rank with confidence."]}, "run_times": {"this_property": ["Our DFT code, r²SCAN+rVV10 single point with density of states (73 atoms, 36 k-points, 315-point k-mesh for the density of states, spin-polarised): 11 min on 16 vCPUs (Intel Xeon)."]}}